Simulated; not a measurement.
{"formula": "NdFe4B4", "space_group": "P4_2/n", "property": "orbital make-up of the electronic states", "method": {"name": "r²SCAN, with Löwdin's projections of the states", "program": "our DFT code", "known_error": "In our tests on 61 crystals, our DFT code and VASP agreed within 0.05 eV on a centre and 1 point on a share nine times in ten, but another choice of orbitals often changes a share by 10 to 60% of itself, and typically moves a centre by 0.1 eV, or by 0.3 for an early metal's d and 0.7 for a metal's p."}, "notes": ["Our DFT code projects the states on free atoms' orbitals, made orthogonal by Löwdin's method, and our own script averages over energy, so counts and shares are approximate.", "A shell's centre is the mean energy of the middle 80% of its filled states, over all its element's atoms, and its marks are the means around their 10% and 90% points. Its count includes its share of the bonds, so a formally empty shell has one too.", "Energies are from the Fermi level, and states are counted down to −12 eV, or −17 for Nd 5d and B 2p. A shell may have gaps between its marks, so its centre is a mean and needn't be a level. Weight in a distant band can pull a mark far out, and the centre too.", "Densities of states are of both spins, and are converged to about 5%, except beside narrow peaks and in dips. Those at the Fermi level are averaged over about 0.1 eV, so beside a steep edge they take in its tail.", "The rest of the states lies in shells that aren't named, such as most elements' outer s, or in no orbital, as between the atoms. Most metals' empty p shells aren't projected on, so their neighbours' counts and shares take in part of that weight.", "The d shell of Nd is wide enough to take in part of the neighbours' states, so its weight in the filled states and at the Fermi level can be too high.", "The remaining notes are on the crystal's structure and ground state.", "Nd is calculated as trivalent, with its 4f electrons held in the core, so their moment and levels are left out. Its PAW file is pslibrary's, regenerated with an added f projector that was set by agreement with VASP.", "r²SCAN puts the magnetic metals Cr, Fe and Co too low in energy beside many of their compounds, so one that has been made can seem unstable, most of all where that element is among its competing phases.", "r²SCAN can give a metal moments that are too large, or that the real one lacks, and can choose the wrong order."], "values": {"filled_shells": {"Nd 5d": {"electrons_per_atom": 2.2, "centre_eV": -3.54, "lower_mark_eV": -8.8, "upper_mark_eV": -0.9}, "Fe 3d": {"electrons_per_atom": 6.7, "centre_eV": -2.78, "lower_mark_eV": -5.2, "upper_mark_eV": -0.9}, "B 2p": {"electrons_per_atom": 2.6, "centre_eV": -4.14, "lower_mark_eV": -7.6, "upper_mark_eV": -1.6}}, "states_at_the_fermi_level_per_eV_per_atom": 0.42, "mean_states_per_eV_per_atom_in_ranges_from_the_fermi_level": {"−1.5 to 0 eV": 0.59, "−0.3 to 0 eV": 0.29, "0 to 0.3 eV": 0.67, "0 to 1.5 eV": 0.62}, "shares_at_the_fermi_level_percent": {"Fe 3d": 78, "Nd 5d": 9, "B 2p": 9, "the rest": 4}, "states_at_the_fermi_level_per_eV_per_atom_of_its_element": {"Nd 5d": 0.34, "Fe 3d": 0.74, "B 2p": 0.084}}, "structure": {"origin_choice": 2, "cell": {"a": 7.112, "c": 3.865}, "sites": [["Nd", "2a", 0.25, 0.25, 0.25], ["Fe", "8g", 0.1154, 0.6332, 0.1352], ["B", "8g", 0.0508, 0.9175, 0.1392]], "relaxed_in": "r²SCAN", "starting_structure": "a calculated one from the Materials Project"}, "ground_state": {"method": "r²SCAN", "program": "our DFT code", "energy_above_hull_meV_per_atom": 87, "magnetic_order_without_4f_moments": "antiferromagnetic"}, "notes_on_the_results": {"notes": ["Within 1.5 eV of the Fermi level the density of states, per eV and atom and averaged over about 0.1 eV, is highest (0.88) at −1.40 eV. Within 1.5 eV of the Fermi level it is lowest (0.20) at −0.35 eV.", "The remaining notes are on the crystal's structure and ground state.", "Such an estimate is often off by about 30 meV per atom. The estimate rests on a structure that a learned potential relaxed, and DFT didn't."]}, "run_times": {"this_property": ["Our DFT code, r²SCAN single point with density of states (36 atoms, 6×6×6 k-mesh, 11×11×11 k-mesh for the density of states, spin-polarised): 10 min on 16 vCPUs (AMD EPYC)."]}}